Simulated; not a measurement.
{"formula": "C5H5O2N3", "space_group": "P2_1/m", "property": "band gap", "method": {"name": "HSE06, without phonons or spin–orbit coupling, but for the values that name the coupling", "program": "dft", "known_error": "In our tests on crystals of molecules or rare-gas atoms, HSE06's gap was 2 to 4.6 eV narrower than our G₀W₀'s and 3.8 narrower than one measured band gap, though 0.3 above one edge of absorption."}, "notes": ["HSE06's band edges were sought on its k-mesh, at points where the ground state's bands lie at or near their edges, and where its own levels pointed to a narrower gap. So a place that symmetry doesn't fix is usually taken from those bands, and is only rough.", "Coordinates of k are in the reciprocal axes of the conventional cell."], "values": {"band_gap_eV": 5.23, "gap_type": "indirect", "valence_top_at": "zone-boundary point k = (0.5, 0, 0)", "conduction_bottom_at": "zone-boundary point k = (0.5, 0, −0.5)", "least_direct_gap_eV": 5.34, "least_direct_gap_at": "near k = (0.47, 0, −0.1)", "band_gap_with_spin_orbit_eV": 5.23}, "structure": {"cell": {"a": 3.627, "b": 9.463, "c": 8.091, "beta": 99.11}, "sites": [["C", "2e", 0.2022, 0.25, 0.0303], ["C", "4f", 0.2667, 0.1794, 0.4653], ["C", "4f", 0.3484, 0.129, 0.773], ["H", "2e", 0.4492, 0.25, 0.1263], ["H", "4f", 0.0404, 0.1548, 0.0431], ["H", "4f", 0.1827, 0.092, 0.3825], ["O", "4f", 0.2788, 0.0089, 0.8079], ["N", "2e", 0.3105, 0.25, 0.865], ["N", "4f", 0.4956, 0.173, 0.6303]], "relaxed_in": "r²SCAN+rVV10", "starting_structure": "a measured one from the Crystallography Open Database"}, "ground_state": {"method": "r²SCAN+rVV10", "program": "dft", "energy_above_hull_meV_per_atom": 375, "band_gap_eV": 4.2, "magnetic_order": "none"}, "notes_on_the_results": {"notes": ["Spin–orbit coupling doesn't change the gap in r²SCAN on this structure, and so is taken not to change HSE06's.", "The remaining notes are on the crystal's structure and ground state.", "Its volume ends 6% smaller than in the measured structure from which it began. The calculation leaves out thermal and zero-point expansion.", "Another structure of this formula, a measured one (COD 2004980) in space group P2_1/c, made of separate C₅H₅O₂N₃ molecules whose atoms are bonded differently, lies 196 meV per atom below the crystal."]}, "run_times": {"this_property": ["HSE06 single point with band energies (30 atoms, 20 k-points, bands at 7 k-points): 15 s on 16 vCPUs (AMD EPYC).", "r²SCAN single point, 2 runs (30 atoms): 11 s (40 k-points) and 22 s (144 k-points) on 4 vCPUs (Intel Xeon 6975P-C).", "r²SCAN single point with band energies (30 atoms, 40 k-points, bands at 108 k-points): 8 s on 16 vCPUs (AMD EPYC).", "r²SCAN single point with band energies, 2 runs (30 atoms, 40 k-points): 12 s (bands at 30 k-points) and 29 s (bands at 41 k-points) on 4 vCPUs (AMD EPYC).", "r²SCAN+SOC single point with band energies (30 atoms, 40 k-points, with a search for the band edges over many further k-points): 12 s on 16 vCPUs (AMD EPYC).", "Together these used 14 vCPU-minutes.", "Of these, the runs added for a study of the band edges with spin–orbit coupling (methods run: r²SCAN, r²SCAN+SOC) used 10 vCPU-minutes.", "A calculation may also rest on runs that weren't added for it."]}}